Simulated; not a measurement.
{"formula": "LaRu2SbN", "space_group": "Cmcm", "property": "plasma frequency and Fermi velocity", "method": {"name": "r²SCAN", "program": "The DFT code and BoltzTraP2 26.3.1", "known_error": "In our tests on 28 metals, its plasma frequencies missed the measured ones by 13% in the median and were mostly too high, most of all in the magnets Fe and FeSn, at 1.7 and 2.6 times the measured."}, "notes": ["BoltzTraP2 interpolated the bands from 509 irreducible k-points. The sums over the Fermi surface are at 300 K, without spin–orbit coupling. The plasma frequency is Drude's, unscreened. All electrons are taken to have one mean free path λ, which isn't calculated. Correlations that make electrons heavier are left out."], "values": {"plasma_frequency_eV": 3.1, "rms_fermi_velocity_1e5_m_per_s": 4.48, "resistivity_times_mean_free_path_1e-16_ohm_m2": 24.3, "lowest_plasma_frequency_eV": 2.61, "highest_plasma_frequency_eV": 3.59, "resistivity_times_mean_free_path_along_best_axis_1e-16_ohm_m2": 19.1, "resistivity_times_mean_free_path_along_worst_axis_1e-16_ohm_m2": 34.2}, "structure": {"cell": {"a": 4.088, "b": 11.828, "c": 7.456}, "sites": [["La", "4c", 0, 0.452, 0.25], ["Ru", "8f", 0, 0.1525, 0.0503], ["Sb", "4c", 0, 0.7284, 0.25], ["N", "4a", 0, 0, 0]], "relaxed_in": "r²SCAN", "starting_structure": "a calculated one from the Alexandria database"}, "ground_state": {"method": "r²SCAN", "program": "dft", "energy_above_hull_meV_per_atom": 64, "magnetic_order": "none"}, "notes_on_the_results": {"notes": ["The plasma frequency is 3.59 eV along c, 3.02 along b and 2.61 along a, with a root mean square of 3.10. On their own k-mesh, these sums have 0.33 states per eV and atom at the Fermi level.", "The resistivity times λ is 19.1 × 10⁻¹⁶ Ω m² along c, 23.9 along b and 34.2 along a, with a harmonic mean of 24.3."]}, "run_times": {"this_property": ["r²SCAN single point with band energies, 5 runs (10 atoms, 240 k-points): from 11 s (bands at 83 k-points) to 19 s (bands at 509 k-points) on 16 vCPUs (AMD EPYC), summing to 82 s.", "BoltzTraP2, band interpolation and Boltzmann transport, 3 runs (10 atoms, 6 bands): from 3 s (83 irreducible k-points) to 4 s (204 irreducible k-points) on 4 vCPUs, summing to 10 s.", "Together these used 23 vCPU-minutes."]}}